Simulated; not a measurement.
{"formula": "Y6O", "space_group": "Pnma", "property": "electric field gradients and quadrupole couplings", "method": {"name": "r²SCAN", "program": "dft", "known_error": "In our tests on 74 crystals, none a known magnet or with a U, 83 quadrupole couplings lay typically 10% from the measured ones, but small ones can be far off, and in four salts with nearly degenerate d orbitals Fe's Mössbauer splittings were mostly 1.6 to 3 times too large."}, "notes": ["The gradients are for atoms at rest. Vzz is the tensor's principal value of largest size. A coupling is the size of eQVzz/h, for the isotope's tabulated quadrupole moment Q (Stone, IAEA, INDC(NDS)-0833, 2021). A site's number counts its element's sites in the structure's order.", "The gradients are those of the magnetic state, whose order, uneven filling of the orbitals or slight distortion can give a site a gradient or an asymmetry that the structure's symmetry forbids. Where it makes a site's atoms differ, the largest is given. An NQR line leaves out the hyperfine field of that order, which would split it."], "caution": "Some of these results are doubtful; see the notes after them.", "structure": {"cell": {"a": 11.66, "b": 10.769, "c": 6.221}, "sites": [["Y", "4c", 0.0024, 0.25, 0.2279], ["Y", "4c", 0.2599, 0.25, 0.907], ["Y", "8d", -0.0001, 0.5916, 0.2517], ["Y", "8d", 0.2411, 0.5881, 0.9234], ["O", "4c", 0.3755, 0.25, 0.5873]], "relaxed_in": "r²SCAN", "starting_structure": "a calculated one from the Alexandria database"}, "values": {"sites": {"Y1": {"Vzz_1e21_V_per_m2": -1.5, "asymmetry": 0.4}, "Y2": {"Vzz_1e21_V_per_m2": -4.09, "asymmetry": 0.69}, "Y3": {"Vzz_1e21_V_per_m2": 1.22, "asymmetry": 0.68}, "Y4": {"Vzz_1e21_V_per_m2": -4.06, "asymmetry": 0.22}, "O": {"Vzz_1e21_V_per_m2": -0.14, "asymmetry": 0.54, "Vzz_axis": "towards a neighbouring Y", "isotope": "17O", "quadrupole_coupling_size_MHz": 0.088, "highest_NQR_line_MHz": 0.025}}}, "ground_state": {"method": "r²SCAN", "program": "dft", "energy_above_hull_meV_per_atom": 67, "magnetic_order": "antiferromagnetic"}, "notes_on_the_results": {"notes": ["At O, a coarser mesh of k-points changes the gradient by 6%.", "By Löwdin's projections, O's p orbital along the axis of Vzz holds 1.67 electrons, and the two across it 1.66 each on average. These counts move charge from anions to cations, so they compare only between sites with like neighbours, and to about 0.03 electron. In our tests an imbalance of under 0.2 electron followed the gradient poorly.", "At Y1, Y2, Y3 and Y4, a coarser mesh of k-points may change the gradient by up to a quarter, or by 0.04 × 10²¹ V/m² where it is small.", "The remaining notes are on the crystal's structure and ground state.", "Only some starts reach its moments, and DFT often gives such a metal moments that the real one lacks, so this one's may not be real."]}, "run_times": {"this_property": ["r²SCAN single point with electric field gradients, 2 runs (28 atoms, spin-polarised): 4.1 min (72 k-points) and 8.9 min (144 k-points) on 16 vCPUs (AMD EPYC).", "r²SCAN single point (28 atoms, 128 k-points, spin-polarised): 7.7 min on 16 vCPUs (AMD EPYC).", "Together these used 5.5 vCPU-hours."]}}